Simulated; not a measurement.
{"material": "amorphous SiO₂/largely crystalline HfO₂ with an oxide layer of 75% Be and 25% Ta", "family": "dipole layers between amorphous silica and largely crystalline hafnia", "design": {"dopant": "Be", "codopant": "Ta", "share": 25}, "added_cations_1e14_per_cm2": {"Be": 5.44, "Ta": 1.81}, "method": "Learned potentials made this structure. NEP89 quenched the two films, and PET-MAD relaxed them, and then, with every mass set to 25 u, melted the middle of the stack at 5000 K, held it at 3200 K for 4.5 ps, cooled it to 1400 K in 9 ps and then to 100 K, and relaxed it. r²SCAN at 500 eV (PAW, Γ point, dipole correction) then relaxed it for up to 12 steps, towards 0.12 eV/Å. Atoms tagged 0 stayed where the potentials put them, and those tagged 2 moved as one body. The undoped stacks' and crystalline oxides' values were calculated beforehand in the DFT code, with the same PAW files. A threshold shift is the vacuum step of a blank, which is the same stack with a layer of HfO₂, less this stack's.", "check_against_measurements": "This method missed its check: for six elements, differences between mean shifts were 0.32 V off, where 0.25 was allowed and predicting no change gives 0.44. That supports a large change's direction, and not its size. The other quantities are unchecked. No measured shift was compared for Be.", "limits": "There is no silicon channel, gate metal or fixed charge, and the layer was put at the interface by hand. The potentials have no explicit long-range electrostatics. PET-MAD's energies favour large dipoles more than r²SCAN's do, so it probably exaggerates differences between layers. The slab's free faces can set its gap. The melt's height is fixed by an assumed volume for each oxide, which the added thickness mostly repeats.", "note": "This is one small glass. Its step scatters from glass to glass by 0.6 to 1.2 V, depending on the layer, so only the mean of many is a prediction. A state's shares are as the DFT code divides it among the atoms, and another division would give other shares.", "zero_of_the_shifts": "The blank only adds HfO₂ to HfO₂, which should shift nothing, yet its vacuum step lies 0.26 ± 0.05 V from that of the stack with no layer, for an unknown cause. So the zero of these shifts is unsure by about that much, and those from the blank were mostly more negative than the measured ones.", "threshold_shift_of_all_cells_V": {"mean": 0.172, "standard_error": 0.075, "cells": 128, "mean_from_the_stack_with_no_layer": 0.437}, "r2SCAN": {"vacuum_step_hafnia_less_silica_eV": -2.008, "slab_gap_eV": 3.629, "highest_filled_state_shares": {"O": 0.93, "Si": 0.01, "Hf": 0.04, "Be": 0.02, "Ta": 0.0}, "lowest_empty_state_shares": {"O": 0.34, "Si": 0.01, "Hf": 0.1, "Be": 0.0, "Ta": 0.54}, "threshold_shift_V": 0.669, "largest_force_left_eV_per_angstrom": 0.045, "dopants": {"Be": {"effective_coordination_number": 3.34, "oxygen_bond_angstrom": 1.588, "share_of_its_oxygens_on_Si": 0.37, "share_of_its_oxygens_on_Hf": 0.79}, "Ta": {"effective_coordination_number": 4.71, "oxygen_bond_angstrom": 1.939, "share_of_its_oxygens_on_Si": 0.3, "share_of_its_oxygens_on_Hf": 0.7}}, "Si_O_Si_bridges": 39, "oxygens_on_one_Si": 18, "O_O_bonds": 0}, "structure_from_the_learned_potentials": {"cell_angstrom": [10.5, 10.5, 28.0], "elements": "O Si O O O O Si O O O Si O O O Si O O Si O Si O Si O O O Si O Si Si O Si Si O O O O Si O O O O O Si O O O O O Si Si Si Si O O O O O O O O Si O O Si Si Si O O Si O Si O Hf O O O Hf Hf Hf O O O Hf Hf O O O Hf Hf O O Hf O O O O Hf O O Hf Hf Hf O O O O O O Hf O Hf O O O O O Hf O Hf Hf O Hf O Hf O O O O O O Hf O Hf O O O O O Hf Hf O O O O O O Be O O O Be Be Be Ta Be Be O O Ta O O O O", "tags": "1010111101100101101110101000101111011100001000010010101001000001011011002222222111221221121211111221122211222111212121212121212122112212121112111111111111111111111", "positions_angstrom": [[6.538, 3.311, 13.465], [9.276, 6.598, 8.728], [1.232, 10.301, 10.262], [2.996, 5.014, 5.011], [3.854, 1.686, 15.161], [8.826, 5.824, 12.78], [7.677, 2.759, 12.39], [8.907, 2.637, 13.54], [1.563, 6.036, 6.742], [8.651, 6.299, 10.188], [10.345, 0.475, 10.847], [9.256, 2.443, 7.295], [2.486, 1.594, 8.735], [4.769, 7.728, 11.314], [8.118, 1.306, 7.184], [9.001, 10.429, 10.172], [3.003, 6.454, 12.865], [5.619, 5.34, 8.282], [3.456, 0.947, 11.03], [2.721, 0.327, 9.724], [7.348, 1.502, 11.434], [3.418, 9.474, 7.265], [2.151, 1.862, 13.128], [8.483, 7.932, 8.209], [10.333, 0.12, 12.493], [4.455, 5.193, 5.714], [5.246, 6.572, 5.351], [1.819, 4.564, 6.078], [5.182, 4.194, 13.128], [4.248, 5.209, 7.372], [3.022, 2.309, 11.8], [0.694, 3.406, 10.203], [2.22, 6.403, 15.42], [10.488, 4.664, 10.944], [0.328, 7.123, 8.674], [2.895, 9.067, 12.701], [9.552, 6.821, 13.833], [2.169, 3.291, 10.837], [0.644, 3.569, 8.582], [4.739, 2.2, 7.428], [10.146, 8.079, 6.3], [4.772, 8.794, 6.689], [8.998, 5.188, 11.301], [6.522, 4.073, 7.763], [7.016, 1.912, 6.15], [3.622, 9.763, 8.868], [6.17, 6.789, 7.81], [6.346, 9.884, 10.155], [5.922, 2.996, 6.672], [5.887, 7.631, 6.436], [7.444, 0.52, 10.074], [8.675, 8.676, 6.784], [5.192, 9.718, 15.687], [8.685, 10.321, 6.833], [10.38, 2.07, 10.646], [0.257, 4.085, 5.975], [2.465, 3.141, 6.599], [8.006, 3.927, 11.318], [2.119, 8.528, 7.118], [7.323, 1.287, 8.599], [10.026, 3.853, 7.428], [3.101, 0.407, 6.532], [5.366, 3.873, 5.412], [3.931, 7.806, 12.723], [0.922, 7.451, 7.181], [4.767, 0.706, 16.123], [4.785, 7.941, 14.085], [9.201, 5.213, 7.829], [2.806, 5.549, 14.176], [5.365, 5.392, 9.828], [3.167, 1.871, 7.28], [7.318, 8.254, 5.946], [9.797, 2.385, 21.46], [8.442, 9.388, 22.92], [3.191, 5.884, 22.93], [8.442, 5.884, 22.922], [9.81, 5.883, 21.453], [7.14, 4.132, 22.559], [9.81, 9.386, 21.451], [9.245, 9.455, 19.171], [0.725, 0.628, 17.943], [1.818, 8.945, 18.23], [1.895, 7.634, 22.56], [7.147, 7.635, 22.551], [2.065, 3.812, 16.75], [8.383, 0.648, 20.97], [5.992, 2.386, 22.988], [0.43, 2.603, 17.749], [8.724, 7.41, 18.884], [3.134, 4.127, 20.979], [1.734, 4.327, 14.001], [1.887, 0.636, 22.567], [7.487, 1.138, 18.475], [8.805, 10.306, 16.517], [9.477, 5.692, 19.38], [1.96, 5.907, 18.387], [3.295, 7.583, 18.792], [0.74, 2.385, 22.989], [5.662, 4.132, 21.175], [3.255, 4.183, 18.689], [8.7, 4.027, 15.284], [4.558, 5.885, 21.457], [0.414, 4.132, 21.177], [6.002, 5.89, 22.98], [4.596, 2.58, 19.356], [10.112, 7.44, 17.325], [3.146, 7.637, 20.976], [5.661, 0.639, 21.175], [4.545, 2.386, 21.466], [7.616, 0.151, 14.155], [2.641, 0.346, 18.895], [4.862, 4.291, 17.363], [6.003, 9.383, 22.981], [6.936, 6.944, 18.375], [5.672, 7.636, 21.163], [0.49, 9.794, 15.138], [7.14, 0.637, 22.558], [4.351, 5.875, 19.368], [4.557, 9.386, 21.459], [6.865, 8.783, 14.207], [3.183, 2.388, 22.948], [0.021, 9.454, 17.132], [8.384, 4.126, 20.971], [6.153, 2.742, 18.16], [0.75, 5.888, 22.984], [8.636, 2.18, 16.125], [3.191, 9.388, 22.931], [6.14, 1.53, 16.464], [0.414, 0.639, 21.176], [3.132, 0.648, 20.98], [0.826, 5.768, 16.709], [9.975, 4.257, 16.897], [1.889, 4.132, 22.566], [8.434, 2.386, 22.939], [9.665, 2.804, 19.27], [0.424, 7.635, 21.167], [2.027, 2.5, 18.97], [8.397, 7.637, 20.966], [1.074, 9.268, 13.3], [9.306, 0.813, 14.674], [4.101, 9.37, 19.383], [0.75, 9.382, 22.982], [8.666, 7.969, 14.476], [3.786, 0.691, 17.411], [4.299, 3.132, 12.282], [6.351, 7.337, 15.799], [8.334, 0.322, 19.412], [4.183, 4.613, 14.425], [4.338, 7.246, 17.056], [9.946, 5.732, 14.992], [7.758, 0.985, 16.912], [4.868, 8.108, 15.75], [5.275, 6.175, 11.086], [2.266, 2.704, 14.871], [8.674, 4.16, 19.357], [6.052, 8.79, 11.145], [7.354, 4.193, 18.485], [7.106, 4.889, 15.911], [5.997, 5.984, 17.068], [0.339, 7.505, 13.13], [6.909, 8.57, 12.358], [0.7, 1.962, 15.495], [5.595, 5.526, 12.413]]}, "structure_after_r2SCAN": {"cell_angstrom": [10.5, 10.5, 28.0], "elements": "O Si O O O O Si O O O Si O O O Si O O Si O Si O Si O O O Si O Si Si O Si Si O O O O Si O O O O O Si O O O O O Si Si Si Si O O O O O O O O Si O O Si Si Si O O Si O Si O Hf O O O Hf Hf Hf O O O Hf Hf O O O Hf Hf O O Hf O O O O Hf O O Hf Hf Hf O O O O O O Hf O Hf O O O O O Hf O Hf Hf O Hf O Hf O O O O O O Hf O Hf O O O O O Hf Hf O O O O O O Be O O O Be Be Be Ta Be Be O O Ta O O O O", "tags": "1010111101100101101110101000101111011100001000010010101001000001011011002222222111221221121211111221122211222111212121212121212122112212121112111111111111111111111", "positions_angstrom": [[6.813, 3.199, 13.355], [9.276, 6.598, 8.728], [1.445, 10.316, 10.456], [2.996, 5.014, 5.011], [4.398, 1.64, 14.834], [9.116, 5.759, 12.806], [7.972, 2.718, 12.301], [9.272, 2.654, 13.36], [1.563, 6.036, 6.742], [8.722, 6.31, 10.217], [10.497, 0.556, 10.828], [9.256, 2.443, 7.295], [2.486, 1.594, 8.735], [5.176, 7.683, 11.19], [8.118, 1.306, 7.184], [9.233, 10.513, 10.011], [3.411, 6.42, 12.686], [5.619, 5.34, 8.282], [3.757, 1.063, 10.876], [2.859, 0.376, 9.733], [7.6, 1.456, 11.38], [3.418, 9.474, 7.265], [2.49, 1.901, 12.943], [8.483, 7.932, 8.209], [10.463, 0.158, 12.436], [4.455, 5.193, 5.714], [5.246, 6.572, 5.351], [1.819, 4.564, 6.078], [5.564, 4.185, 12.987], [4.248, 5.209, 7.372], [3.314, 2.432, 11.626], [0.872, 3.478, 10.179], [2.703, 6.419, 15.256], [10.694, 4.75, 10.914], [0.328, 7.123, 8.674], [3.268, 9.046, 12.464], [9.978, 6.839, 13.688], [2.394, 3.394, 10.703], [0.644, 3.569, 8.582], [4.739, 2.2, 7.428], [10.146, 8.079, 6.3], [4.772, 8.794, 6.689], [9.183, 5.194, 11.283], [6.522, 4.073, 7.763], [7.016, 1.912, 6.15], [3.622, 9.763, 8.868], [6.17, 6.789, 7.81], [6.589, 9.824, 10.099], [5.922, 2.996, 6.672], [5.887, 7.631, 6.436], [7.626, 0.505, 10.019], [8.675, 8.676, 6.784], [5.724, 9.683, 15.465], [8.685, 10.321, 6.833], [10.61, 2.138, 10.691], [0.257, 4.085, 5.975], [2.465, 3.141, 6.599], [8.243, 3.9, 11.23], [2.119, 8.528, 7.118], [7.323, 1.287, 8.599], [10.026, 3.853, 7.428], [3.101, 0.407, 6.532], [5.366, 3.873, 5.412], [4.301, 7.798, 12.562], [0.922, 7.451, 7.181], [5.314, 0.696, 15.831], [5.167, 7.957, 13.896], [9.201, 5.213, 7.829], [3.221, 5.535, 14.012], [5.391, 5.317, 9.827], [3.167, 1.871, 7.28], [7.318, 8.254, 5.946], [10.45, 2.355, 21.171], [9.095, 9.359, 22.632], [3.845, 5.855, 22.641], [9.095, 5.854, 22.633], [10.463, 5.854, 21.164], [7.794, 4.102, 22.27], [10.463, 9.356, 21.163], [9.861, 9.436, 18.908], [1.334, 0.579, 17.698], [2.426, 8.909, 17.95], [2.548, 7.604, 22.271], [7.8, 7.605, 22.263], [2.674, 3.749, 16.533], [9.037, 0.619, 20.681], [6.645, 2.357, 22.699], [1.044, 2.549, 17.505], [9.329, 7.406, 18.611], [3.787, 4.097, 20.69], [2.151, 4.315, 13.856], [2.54, 0.607, 22.278], [8.073, 1.11, 18.229], [9.414, 10.315, 16.291], [10.114, 5.679, 19.076], [2.57, 5.854, 18.184], [3.871, 7.56, 18.529], [1.393, 2.355, 22.701], [6.316, 4.102, 20.886], [3.866, 4.136, 18.418], [9.26, 4.046, 15.073], [5.211, 5.855, 21.169], [1.067, 4.102, 20.888], [6.655, 5.86, 22.691], [5.236, 2.55, 19.072], [10.713, 7.459, 17.076], [3.799, 7.607, 20.687], [6.315, 0.609, 20.887], [5.198, 2.356, 21.178], [8.041, 0.15, 14.011], [3.245, 0.308, 18.625], [5.448, 4.25, 17.076], [6.656, 9.354, 22.693], [7.55, 6.969, 18.07], [6.326, 7.607, 20.875], [1.045, 9.737, 14.794], [7.794, 0.608, 22.27], [5.027, 5.853, 19.051], [5.21, 9.357, 21.171], [7.326, 8.776, 14.022], [3.836, 2.358, 22.659], [0.648, 9.446, 16.796], [9.038, 4.096, 20.682], [6.772, 2.732, 17.853], [1.404, 5.858, 22.695], [9.137, 2.202, 15.913], [3.844, 9.358, 22.643], [6.692, 1.487, 16.197], [1.067, 0.609, 20.888], [3.786, 0.619, 20.692], [1.34, 5.777, 16.555], [10.582, 4.207, 16.656], [2.542, 4.102, 22.277], [9.087, 2.357, 22.65], [10.278, 2.759, 19.013], [1.077, 7.606, 20.878], [2.64, 2.454, 18.739], [9.05, 7.607, 20.677], [1.408, 9.267, 12.9], [9.758, 0.803, 14.432], [4.723, 9.341, 19.095], [1.403, 9.352, 22.694], [9.164, 8.034, 14.346], [4.317, 0.702, 17.11], [4.595, 3.267, 12.069], [6.832, 7.277, 15.508], [8.96, 0.292, 19.13], [4.583, 4.593, 14.29], [4.865, 7.223, 16.798], [10.479, 5.801, 14.841], [8.346, 0.975, 16.68], [5.358, 8.077, 15.503], [5.598, 6.13, 11.04], [2.785, 2.688, 14.692], [9.301, 4.13, 19.079], [6.447, 8.68, 11.04], [7.969, 4.16, 18.26], [7.678, 4.895, 15.717], [6.523, 5.981, 16.851], [0.678, 7.488, 12.805], [7.399, 8.484, 12.185], [1.23, 1.915, 15.322], [6.077, 5.517, 12.336]]}, "run_times": ["melt and quench of 2 cells with the learned potential PET-MAD, 64 runs (163 atoms): 3,108 to 7,064 s each on 4 vCPUs (AMD EPYC).", "r²SCAN relaxation, 128 runs (163 atoms): 104 to 1,560 s each on 16 vCPUs (AMD EPYC, Intel Xeon).", "HSE06 single point, 4 runs (163 atoms): 369 to 661 s each on 16 vCPUs (AMD EPYC, Intel Xeon)."]}